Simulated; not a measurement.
{"material": "P6₃/mmc NiSb(10-10) on P6₃/mmc Mo₂GaC(0001)", "family": "joints between two conductors", "design": {"substrate": "Mo2GaC", "film": "NiSb", "fit": 1}, "method": "One abrupt interface between two stoichiometric slabs in vacuum, at 0 K, with the film strained to the substrate. Indices are on the axes of each space group's standard setting. Each crystal was relaxed beforehand in r²SCAN+rVV10 in VASP. The learned potential PET-MAD ranked its faces and endings, and with D3 chose the arrangement, and but for magnetic metals and some other magnets set the film's thinning and inner displacements and each slab's far face, which DFT holds as they are. r²SCAN+rVV10 in our DFT code (PAW, 480 eV, dipole correction) relaxed up to 6 Å on each side of the interface, and the same atoms of each slab alone, for up to three pairs of endings. The values are those of the pair with the highest work of separation less the cost of its two cuts, which is the potential's less what the bare slabs gain in DFT.", "check_against_measurements": {"summary": "The works were compared with published values for 30 pairs. The 6 pairs of solid elements, whose values rest on estimated surface energies, were 0.27 J/m² off (root mean square), but the 24 of a metal on a carbide, nitride or boride, mostly measured as liquid drops and then raised by 28% (the median by which the solid metals' calculated surface energies exceed their liquids' measured surface tensions), were 1.3 J/m² too high on average, and their differences hardly beat predicting none (1.15 against 1.26 J/m²). The work functions of 41 faces, nearly all of elements, were 0.31 eV off, and 0.11 eV too low on average. Works between other compounds, and the distance, are unchecked. About a fifth of the library was added after this comparison: most of its magnets, ordered alloys and semimetals, every crystal of over 24 atoms, and those with Pr, Nd or a noble gas.", "properties": {"work of separation": {"bar": "missed, with an error in a change of 1.18 J/m², against a bar of 0.45 and 1.44 for predicting no change", "least_change_taken_as_resolved": "1.45 J/m²"}, "contact potential": {"bar": "missed, with an error in a change of 0.41 eV, against a bar of 0.30 and 0.82 for predicting no change", "least_change_taken_as_resolved": "0.45 eV"}}}, "warnings": ["Nothing tests how far the two crystals would react in time, or whether this interface could be grown. Other faces, endings or oxygen contents can give very different values."], "substrate": {"formula": "Mo2GaC", "space_group": "P6_3/mmc", "lattice_lengths_A": [3.046, 3.046, 13.104], "face": "(0001)", "cells_in_the_ending": 1, "outer_planes_before_relaxing": "Mo, C at 1.2 Å, Mo at 2.3 Å", "on_the_relaxed_bare_face": "each element's outermost atom lies at a depth of 0.0 Å for Mo, 1.1 Å for C and 4.4 Å for Ga", "bare_work_function_eV": 4.76}, "film": {"formula": "NiSb", "space_group": "P6_3/mmc", "lattice_lengths_A": [3.915, 3.915, 5.102], "face": "(10-10)", "cells_in_the_ending": 1, "outer_planes_before_relaxing": "Sb, Ni₂ at 1.1 Å, Sb at 2.3 Å", "on_the_relaxed_bare_face": "each element's outermost atom lies at a depth of 0.0 Å for Sb and 1.1 Å for Ni", "note": "The lattice lengths are the unstrained crystal's, and the bare levels the strained film's.", "bare_work_function_eV": 4.76}, "fit": "3 cells of NiSb(10-10) on 8 of Mo₂GaC(0001), with [0001] along [1-100], in 64.3 Å² and 112 atoms; the film is strained by +3.8% and +3.4% in the plane and −2.9% along its normal", "values": {"work_of_separation_J_per_m2": 2.92, "shortest_distance_across_A": 2.69, "contact_potential_eV": 0.0}, "standard_errors": {}, "definitions": {"work_of_separation_J_per_m2": "The energy to part the interface into two relaxed slabs, with the film still strained.", "shortest_distance_across_A": "The shortest distance between an atom of the substrate and one of the film.", "contact_potential_eV": "The film's work function less the substrate's, on the bare faces that join."}, "search": ["the learned potential PET-MAD, with D3's dispersion, relaxed 32 placings of 2 pairs of endings, and has a work of separation of 3.38 J/m² for this one", "Mo₂GaC ends, before relaxing and in one cell of its face, in Mo, C at 1.2 Å, Mo at 2.3 Å", "NiSb ends, before relaxing and in one cell of its face, in Sb, Ni₂ at 1.1 Å, Sb at 2.3 Å"], "other_endings": [], "bonding": "shortest distance across 2.69 Å (Sb–Mo, the film's atom first); contacts within 1.17 times their covalent radii and 0.7 Å of both atoms' shortest: Sb–Mo 14.0 per nm² at 2.69–3.15 Å, Ni–Mo 14.0 per nm² at 2.70–3.05 Å", "structure": {"cell_A": [[0.0, 5.276, 0.0], [-12.185, 0.0, 0.0], [0.0, 0.0, 38.4]], "symbols": "Ga Mo C Mo Ga Mo C Mo Ga Mo C Mo Ga Mo C Mo Ga Mo C Mo Ga Mo C Mo Ga Mo C Mo Ga Mo C Mo Ga Mo C Mo Ga Mo C Mo Ga Mo C Mo Ga Mo C Mo Ga Mo C Mo Ga Mo C Mo Ga Mo C Mo Ga Mo C Mo Sb Ni Ni Sb Sb Ni Ni Sb Sb Ni Ni Sb Sb Ni Ni Sb Sb Ni Ni Sb Sb Ni Ni Sb Sb Ni Ni Sb Sb Ni Ni Sb Sb Ni Ni Sb Sb Ni Ni Sb Sb Ni Ni Sb Sb Ni Ni Sb", "substrate_atoms": 64, "positions_from_the_learned_potential_A": [[-9.14, 1.76, 6.89], [-7.61, 0.89, 8.98], [-9.14, 0.0, 10.14], [-9.14, 1.76, 11.32], [-7.62, 0.88, 13.42], [-9.14, 1.74, 15.49], [-9.14, 5.18, 16.64], [-7.68, 0.88, 17.76], [-10.66, 4.4, 6.89], [-9.14, 3.52, 8.98], [-10.66, 2.64, 10.14], [-10.66, 4.4, 11.32], [-9.14, 3.52, 13.42], [-10.67, 4.38, 15.48], [-10.6, 2.65, 16.69], [-9.14, 3.53, 17.97], [-6.09, 1.76, 6.89], [-4.57, 0.89, 8.98], [-6.09, 0.0, 10.14], [-6.09, 1.76, 11.32], [-4.57, 0.88, 13.42], [-6.08, 1.76, 15.52], [-6.11, 0.02, 16.7], [-4.6, 0.84, 17.92], [-7.61, 4.4, 6.89], [-6.09, 3.52, 8.98], [-7.62, 2.64, 10.14], [-7.61, 4.4, 11.32], [-6.09, 3.52, 13.42], [-7.6, 4.37, 15.48], [-7.67, 2.66, 16.7], [-6.09, 3.52, 17.78], [-3.04, 1.76, 6.89], [-1.52, 0.89, 8.98], [-3.05, 0.0, 10.14], [-3.04, 1.76, 11.32], [-1.52, 0.88, 13.42], [-3.04, 1.77, 15.54], [-3.05, 0.07, 16.77], [-1.49, 0.83, 17.92], [-4.57, 4.4, 6.89], [-3.04, 3.52, 8.98], [-4.57, 2.64, 10.14], [-4.57, 4.4, 11.32], [-3.05, 3.52, 13.42], [-4.55, 4.41, 15.53], [-4.57, 2.61, 16.75], [-3.04, 3.54, 17.83], [-12.18, 1.76, 6.89], [-10.66, 0.89, 8.98], [-0.0, 0.0, 10.14], [-12.18, 1.76, 11.32], [-10.66, 0.88, 13.42], [-0.01, 1.76, 15.52], [-12.17, 0.02, 16.69], [-10.6, 0.88, 17.76], [-1.52, 4.4, 6.89], [-12.18, 3.52, 8.98], [-1.52, 2.64, 10.14], [-1.52, 4.4, 11.32], [0.0, 3.52, 13.42], [-1.54, 4.41, 15.53], [-1.52, 2.6, 16.75], [-12.18, 3.53, 17.77], [-9.14, 4.81, 31.51], [-11.17, 3.54, 30.44], [-11.17, 0.82, 30.44], [-1.02, 2.18, 29.63], [-11.17, 4.82, 28.26], [-1.02, 3.48, 27.28], [-1.02, 0.87, 27.28], [-11.17, 2.18, 26.23], [-9.14, 4.82, 25.05], [-11.2, 3.51, 23.99], [-11.14, 0.86, 24.01], [-1.02, 2.17, 23.01], [-11.16, 4.85, 21.73], [-9.14, 3.46, 20.81], [-9.14, 0.6, 20.12], [-11.21, 2.26, 19.99], [-1.02, 4.81, 31.51], [-3.05, 3.54, 30.44], [-3.05, 0.82, 30.44], [-5.08, 2.18, 29.63], [-3.05, 4.82, 28.26], [-5.08, 3.48, 27.28], [-5.08, 0.87, 27.28], [-3.05, 2.18, 26.23], [-1.02, 4.82, 25.05], [-3.05, 3.47, 24.0], [-3.05, 0.82, 24.03], [-5.08, 2.17, 23.01], [-3.05, 4.72, 21.76], [-1.15, 3.81, 20.12], [-1.01, 0.9, 20.85], [-3.05, 2.0, 20.01], [-5.08, 4.81, 31.51], [-7.11, 3.54, 30.44], [-7.11, 0.82, 30.44], [-9.14, 2.18, 29.63], [-7.11, 4.82, 28.26], [-9.14, 3.48, 27.28], [-9.14, 0.87, 27.28], [-7.11, 2.18, 26.23], [-5.08, 4.82, 25.05], [-7.09, 3.5, 23.99], [-7.14, 0.86, 24.02], [-9.14, 2.14, 22.96], [-7.12, 4.85, 21.73], [-4.95, 3.81, 20.12], [-5.09, 0.9, 20.85], [-7.07, 2.26, 19.99]], "relaxed_positions_A": [[-9.14, 1.76, 6.89], [-7.61, 0.89, 8.98], [-9.14, 0.0, 10.14], [-9.14, 1.76, 11.32], [-7.62, 0.88, 13.42], [-9.14, 1.77, 15.49], [-9.14, 5.23, 16.67], [-7.66, 0.89, 17.78], [-10.66, 4.4, 6.89], [-9.14, 3.52, 8.98], [-10.66, 2.64, 10.14], [-10.66, 4.4, 11.32], [-9.14, 3.52, 13.42], [-10.65, 4.4, 15.49], [-10.64, 2.65, 16.67], [-9.14, 3.53, 17.91], [-6.09, 1.76, 6.89], [-4.57, 0.89, 8.98], [-6.09, 0.0, 10.14], [-6.09, 1.76, 11.32], [-4.57, 0.88, 13.42], [-6.08, 1.77, 15.5], [-6.11, 0.01, 16.68], [-4.58, 0.85, 17.86], [-7.61, 4.4, 6.89], [-6.09, 3.52, 8.98], [-7.62, 2.64, 10.14], [-7.61, 4.4, 11.32], [-6.09, 3.52, 13.42], [-7.62, 4.4, 15.49], [-7.64, 2.65, 16.67], [-6.07, 3.53, 17.77], [-3.04, 1.76, 6.89], [-1.52, 0.89, 8.98], [-3.05, 0.0, 10.14], [-3.04, 1.76, 11.32], [-1.52, 0.88, 13.42], [-3.05, 1.79, 15.5], [-3.05, 0.07, 16.7], [-1.51, 0.85, 17.86], [-4.57, 4.4, 6.89], [-3.04, 3.52, 8.98], [-4.57, 2.64, 10.14], [-4.57, 4.4, 11.32], [-3.05, 3.52, 13.42], [-4.56, 4.41, 15.51], [-4.56, 2.61, 16.7], [-3.05, 3.55, 17.8], [-12.18, 1.76, 6.89], [-10.66, 0.89, 8.98], [-0.0, 0.0, 10.14], [-12.18, 1.76, 11.32], [-10.66, 0.88, 13.42], [-0.01, 1.77, 15.5], [-12.16, 0.01, 16.68], [-10.62, 0.89, 17.78], [-1.52, 4.4, 6.89], [-12.18, 3.52, 8.98], [-1.52, 2.64, 10.14], [-1.52, 4.4, 11.32], [0.0, 3.52, 13.42], [-1.53, 4.41, 15.51], [-1.54, 2.61, 16.7], [-12.2, 3.53, 17.77], [-9.14, 4.85, 31.57], [-11.17, 3.57, 30.5], [-11.17, 0.85, 30.5], [-1.02, 2.21, 29.69], [-11.17, 4.85, 28.32], [-1.02, 3.52, 27.34], [-1.02, 0.9, 27.34], [-11.17, 2.21, 26.29], [-9.14, 4.85, 25.11], [-11.2, 3.53, 24.04], [-11.14, 0.89, 24.08], [-1.01, 2.22, 23.02], [-11.15, 4.9, 21.81], [-9.14, 3.53, 20.9], [-9.14, 0.67, 20.21], [-11.18, 2.34, 19.99], [-1.02, 4.85, 31.57], [-3.05, 3.57, 30.5], [-3.05, 0.85, 30.5], [-5.08, 2.21, 29.69], [-3.05, 4.85, 28.32], [-5.08, 3.52, 27.34], [-5.08, 0.9, 27.34], [-3.05, 2.21, 26.29], [-1.02, 4.85, 25.11], [-3.05, 3.5, 24.05], [-3.05, 0.87, 24.05], [-5.08, 2.22, 23.01], [-3.05, 4.74, 21.79], [-1.19, 3.77, 20.19], [-0.96, 0.91, 20.86], [-3.05, 1.95, 19.96], [-5.08, 4.85, 31.57], [-7.11, 3.57, 30.5], [-7.11, 0.85, 30.5], [-9.14, 2.21, 29.69], [-7.11, 4.85, 28.32], [-9.14, 3.52, 27.34], [-9.14, 0.9, 27.34], [-7.11, 2.21, 26.29], [-5.08, 4.85, 25.11], [-7.08, 3.53, 24.04], [-7.14, 0.89, 24.08], [-9.14, 2.13, 23.0], [-7.13, 4.9, 21.81], [-4.9, 3.77, 20.19], [-5.14, 0.91, 20.86], [-7.11, 2.34, 19.99]], "largest_force_eV_per_A": 0.019}, "run_times": ["structure search with the learned potential PET-MAD and D3 (112 atoms): 180 s on 16 vCPUs (AMD EPYC).", "r²SCAN+rVV10 relaxation of a slab in our DFT code, 3 runs (48 to 112 atoms): 37 to 650 s each on 16 vCPUs (AMD EPYC, Intel Xeon).", "r²SCAN+rVV10 single point of a slab in our DFT code, 3 runs (48 to 112 atoms): 21 to 274 s each on 16 vCPUs (AMD EPYC)."]}